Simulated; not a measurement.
{"formula": "SrPb3", "space_group": "Pm-3m", "property": "phonon-limited electrical resistivity", "method": {"name": "An attempt at harmonic phonons and their coupling to the electrons by linear response in r²SCAN, without spin–orbit coupling", "program": "dft", "known_error": "In our tests, several metals that have been made had an imaginary phonon in PBEsol, and of the 48 that didn't, three had one in r²SCAN."}, "notes": ["The remaining notes are on the crystal's structure and ground state.", "A real form can lie above another if it is made at high pressure or temperature. DFT can also misrank two forms, as r²SCAN puts rutile above anatase, and hcp Co above bcc."], "caution": "The crystal's structure or ground state is in some doubt; see the notes after the results.", "values": {"resistivity_300K_microohm_cm": null}, "structure": {"cell": {"a": 5.005}, "sites": [["Sr", "1a", 0, 0, 0], ["Pb", "3c", 0, 0.5, 0.5]], "relaxed_in": "r²SCAN", "starting_structure": "a measured one from the Crystallography Open Database"}, "ground_state": {"method": "r²SCAN", "program": "dft", "energy_above_hull_meV_per_atom": 8, "magnetic_order": "none"}, "notes_on_the_results": {"notes": ["No value is given. In r²SCAN it has an imaginary harmonic phonon, of 6.4i meV at Γ. The crystal may distort, or be held by its atoms' own motion, or the functional may be wrong. Over the three modes of that frequency, Pb has 86% of the atoms' mean square displacement and Sr 14%. Of the mean square motion between Pb and its nearest neighbours (Sr and Pb), 39% is along the bonds and the rest across them. Spin–orbit coupling is left out, which may matter with Pb.", "The remaining notes are on the crystal's structure and ground state.", "The crystal's relaxation began in space group P4/mmm with 4 atoms in the primitive cell, and ended within 0.03 Å of the higher symmetry of space group Pm-3m.", "The crystal lies 8 meV per atom above another structure of this formula, one built by analogy with a form of SrPb₃, in space group R3m.", "Spin–orbit coupling takes the ground state's density of states at the Fermi level from 0.25 to 0.42 per eV per atom."]}, "run_times": {"this_property": ["r²SCAN single point (4 atoms, 5×5×5 k-mesh): 4 s on 4 vCPUs (Intel Xeon Platinum 8375C).", "r²SCAN relaxation, 2 runs (4 atoms, 2 steps): 4 s (500 k-points) and 8 s (13×13×13 k-mesh) on 4 vCPUs.", "r²SCAN DFPT electron–phonon coupling with its ground state, Boltzmann resistivity and Eliashberg equations, stopped early after an imaginary phonon (4 atoms, 6×6×6 k-mesh, 3×3×3 q-mesh): 28 s on 16 vCPUs (AMD EPYC).", "Together these used 8.5 vCPU-minutes."]}}